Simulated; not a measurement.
{"formula": "RbScTi2O6", "space_group": "C2/c", "property": "relaxed structure and formation energy", "method": {"name": "r²SCAN", "program": "dft", "known_error": "On oxides and halides in our tests, it missed measured formation enthalpies by 0.07 eV per atom and volumes by 1% on average. Its competing phases and elements may have used any of our builds. Put on one zero, their energies agreed within 0.13 meV per atom in nine of ten, but about one magnetic run in fifty ended in another state."}, "notes": ["A learned potential took the relaxation's first steps, and DFT finished it. No distortion of lower symmetry was looked for, except any that an order of spins or orbitals brings, so the crystal may be unstable against one.", "The hull is built from a list of measured and predicted phases of these elements, in the same method. Most of those were relaxed by a learned potential and then loosely by DFT, which in a few left the potential's cell as it was.", "In our tests the cohesive energies of 22 transition metals missed by 0.4 eV per atom on average, and a compound carries its elements' errors in proportion.", "A label such as O1 counts that element's sites, in the structure's order.", "The formation energy is relative to bcc Rb, hcp Sc (ferromagnetic in r²SCAN, unlike the real metal; the moments lower that metal by about 40 meV per Sc atom), ω-Ti (lower in r²SCAN than its usual form) and O₂ molecules.", "Our list of phases has no other structure of this formula, so none was compared.", "In a wide-gap oxide of Ti, V, Nb, Ta, Mo or W, the gap in r²SCAN is typically 0 to 15% below the measured edge of absorption, by our tests."], "structure": {"cell": {"a": 9.254, "b": 12.059, "c": 6.395, "beta": 111.86}, "sites": [["Rb", "4e", 0, 0.1041, 0.25], ["Sc", "4e", 0, 0.7921, 0.25], ["Ti", "8f", 0.139, 0.4255, 0.1569], ["O", "8f", 0.0737, 0.2923, 0.0338], ["O", "8f", 0.1178, 0.4678, 0.4371], ["O", "8f", 0.1532, 0.0982, 0.7296]], "relaxed_in": "r²SCAN", "before_relaxation": {"source": "a calculated one from the Alexandria database", "space_group": "C2/c", "cell": {"a": 9.381, "b": 12.163, "c": 6.452, "beta": 111.73}, "sites": [["Rb", "4e", 0, 0.1044, 0.25], ["Sc", "4e", 0, 0.7915, 0.25], ["Ti", "8f", 0.1398, 0.4253, 0.1559], ["O", "8f", 0.0722, 0.2927, 0.0326], ["O", "8f", 0.1189, 0.4693, 0.4355], ["O", "8f", 0.1537, 0.0997, 0.7315]]}}, "values": {"formation_energy_eV_per_atom": -3.172, "energy_above_hull_meV_per_atom": 123, "cohesive_energy_eV_per_atom": 6.29, "band_gap_eV": 3.73, "gap_is_direct": false, "least_direct_gap_eV": 3.76, "density_g_per_cm3": 3.23, "volume_Å3_per_atom": 16.56, "magnetic_order": "none", "dimensions_of_bonding": 3, "is_polar": false, "nearest_neighbours_Å": {"Ti–O": 1.79, "Sc–O": 1.97, "Rb–O": 2.85}, "neighbours": {"Rb": "8 O (6 at 2.85 to 2.87 and 2 at 3.46 Å) and 2 Sc at 3.43 Å [2 more O at 4.07 Å]", "Sc": "4 O (2 at 1.97 and 2 at 1.98 Å) [ScO₄ tetrahedron, angles 96 to 118°]", "Ti": "5 O (4 at 1.79 to 1.94 and 1 at 2.28 Å) [distorted TiO₅ trigonal bipyramid]", "O1": "1 Ti at 1.79 Å, 1 Sc at 1.97 Å (Ti–O–Sc 144°) and 1 Rb at 2.87 Å", "O2": "3 Ti (1 at 1.86, 1 at 1.94 and 1 at 2.28 Å, the nearest two 149° apart) and 1 Rb at 3.46 Å", "O3": "1 Ti at 1.81 Å, 1 Sc at 1.98 Å (Ti–O–Sc 140°) and 2 Rb at 2.85 and 2.86 Å"}, "shortest_distances_of_other_pairs_Å": {"Ti–Ti": 3.17, "Sc–Ti": 3.55, "Rb–Ti": 3.83}, "lowest_mixture_of_other_formulas": [{"formula": "Rb2Ti4O9", "space_group": "C2/m", "share_of_atoms": 0.75, "formation_energy_eV_per_atom": -3.107, "structure_is_from": "Alexandria"}, {"formula": "Sc2O3", "space_group": "Ia-3", "share_of_atoms": 0.25, "formation_energy_eV_per_atom": -3.857, "structure_is_from": "the Materials Project"}], "energy_above_that_mixture_meV_per_atom": 123}, "notes_on_the_results": {"notes": ["Through its 4 O, Sc shares corners with 4 Ti. Through its 5 O, Ti shares edges with 2 Ti, and corners with 2 Sc and 2 Ti (Ti–O–Ti 149°). That count leaves out Rb.", "No moments survive from a start with parallel spins.", "The band gap is indirect, from a point near k = (0.02, 1, −0.27) to a point near k = (0.04, 1, −0.08). At their nearest, the two edges' k-points lie 0.21 Å⁻¹ apart. The least direct gap lies at a point near k = (0.02, 0.93, −0.14). Here k is in the reciprocal axes of the conventional cell."]}, "run_times": {"relaxation_and_ground_state": ["The learned potential PET-MAD, first guess at the structure, which DFT may not use (20 atoms): 16 s on 4 vCPUs (AMD EPYC).", "r²SCAN single point (20 atoms, 36 k-points, spin-polarised): 35 s on 4 vCPUs (Intel Xeon).", "r²SCAN single point (20 atoms, 105 k-points): 12 s on 16 vCPUs (Intel Xeon).", "r²SCAN relaxation (20 atoms, 36 k-points, 5 steps): 31 s on 16 vCPUs (Intel Xeon).", "r²SCAN single point with band energies, 2 runs (20 atoms, 36 k-points): 7 s (bands at 26 k-points) and 16 s (bands at 90 k-points) on 16 vCPUs (Intel Xeon).", "Together these used 21 vCPU-minutes."]}}